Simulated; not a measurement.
{"formula": "MnGaCl5", "space_group": "C2/c", "property": "refractive index and optical absorption", "method": {"name": "r²SCAN+U+rVV10 by independent particles, moved to HSE06's gap, without excitons, local fields, phonons or spin–orbit coupling", "program": "dft", "known_error": "We have no test on magnets, and in our tests on 54 other crystals with direct gaps over 1.2 eV, it missed the refractive index measured below the gap by 3% on average."}, "notes": ["In a magnet one shift for all transitions is crude, and those within an ion's own shell, which colour many such crystals, are missing.", "The onsets share the error of HSE06's gap. We have no test on such salts of divalent manganese, and in our tests on ten ionic halides without moments, to which it gave 4 to 6 eV, HSE06 was 1.1 to 2.6 eV narrower than the measured band gap.", "The remaining notes are on the crystal's structure and ground state.", "In our tests on five chlorides and bromides, the gap in r²SCAN with a U was up to 1.5 eV too narrow.", "r²SCAN+U+rVV10 can choose the wrong magnetic order, or give one to a crystal that really has none."], "values": {"refractive_index_at_long_wavelengths": 1.77, "electronic_permittivity": 3.12, "refractive_index_at_589_nm": 1.8, "refractive_index_at_589_nm_by_polarisation": {"at 16° from a": 1.78, "along b": 1.79, "at 12° from c": 1.83}, "birefringence_at_long_wavelengths": 0.046, "birefringence_at_589_nm": 0.051, "abbe_number": 34, "onset_of_direct_absorption_at_1_per_μm_eV": 4.82, "onset_above_band_gap_eV": 0.38, "onset_of_direct_absorption_at_10_per_μm_eV": 5.57, "direct_absorption_at_589_nm_per_μm": 0, "efficiency_of_an_ideal_solar_cell_0.5_μm_thick_by_direct_absorption_percent": 0.0}, "structure": {"cell": {"a": 9.655, "b": 9.168, "c": 9.329, "beta": 118.34}, "sites": [["Mn", "4a", 0, 0, 0], ["Ga", "4e", 0, 0.4043, 0.25], ["Cl", "4e", 0, 0.9258, 0.25], ["Cl", "8f", 0.0264, 0.2791, 0.4605], ["Cl", "8f", 0.2009, 0.446, 0.8408]], "relaxed_in": "r²SCAN+U+rVV10 (U = 1.7 eV on Mn)", "starting_structure": "a calculated one from the Alexandria database"}, "ground_state": {"method": "r²SCAN+U+rVV10", "program": "dft", "energy_above_hull_meV_per_atom": 49, "magnetic_order": "antiferromagnetic"}, "notes_on_the_results": {"notes": ["Every transition is moved up by 0.83 eV, which makes the least direct gap 4.60 eV, as in HSE06. The band gap in HSE06 is 4.44 eV, and without phonons nothing is absorbed between the two.", "The transition across r²SCAN+U+rVV10's least direct gap, at Γ, is forbidden or nearly so: its Kane energy 2|p|²/m is under 0.01 eV. The first transition at that point whose mean Kane energy is 1 eV or more lies 0.76 eV higher.", "Some polarisation reaches 1 per μm at 4.78 eV, and at 4.86 eV all of them do, a spread of 0.08 eV. The first polarisation lies along c and the last nearly perpendicular to the bc plane, 87° apart.", "Up to 12 eV, the mean ε₂, smoothed by 0.1 eV, has a peak of 3.8 at 9.6 eV."]}, "run_times": {"this_property": ["HSE06 single point with band energies (14 atoms, 18 k-points, bands at 5 k-points, spin-polarised): 28 s on 16 vCPUs (Intel Xeon).", "r²SCAN+U+rVV10 single point with independent-particle optics (14 atoms, 128 k-points, 64-point k-mesh for the optics, 139 bands, k·p interpolation between the k-points, spin-polarised): 70 s on 16 vCPUs (Intel Xeon).", "r²SCAN+U+rVV10 single point with independent-particle optics (14 atoms, 128 k-points, 1 k-point for the optics, 43 empty bands, spin-polarised): 75 s on 16 vCPUs (Intel Xeon).", "Together these used 46 vCPU-minutes."]}}